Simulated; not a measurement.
{"formula": "Y4Ni3MnO12", "space_group": "P-1", "property": "Bader charges", "method": {"name": "r²SCAN+U (U = 2.4 eV on Ni and 1.7 eV on Mn), with Bader's analysis of the density", "program": "our DFT code", "known_error": "In our tests on over 100 crystals, our DFT code's and VASP's mean charges of an element differed by 0.01 e in the median, and by about 0.3 e at most, in perchlorates, where our DFT code's match a calculation with all the electrons."}, "notes": ["Sites are numbered by element in the order of the structure's list, and are given only where an element's atoms differ by 0.05 e or more.", "A Bader charge is not an oxidation state: in a salt it's usually smaller, and in an alloy it also counts how the atoms share the space.", "Our own script averages the atoms' charges, and gives any maximum of the density on a bond between two like atoms of a non-metal or metalloid to those atoms.", "The remaining notes are on the crystal's structure and ground state.", "In our tests on oxides, the gap in r²SCAN with a U missed measured ones by 0.5 eV on average, and was about as often too wide as too narrow.", "r²SCAN+U can choose the wrong magnetic order, or give one to a crystal that really has none."], "caution": "The crystal's structure or ground state is in some doubt; see the notes after the results.", "structure": {"cell": {"a": 5.206, "b": 5.526, "c": 7.458, "alpha": 89.68, "beta": 89.76, "gamma": 89.92}, "sites": [["Y", "2i", 0.0171, 0.573, 0.2484], ["Y", "2i", 0.4797, 0.07, 0.247], ["Ni", "1a", 0, 0, 0], ["Ni", "1b", 0, 0, 0.5], ["Ni", "1e", 0.5, 0.5, 0], ["Mn", "1h", 0.5, 0.5, 0.5], ["O", "2i", 0.1041, 0.0322, 0.7577], ["O", "2i", 0.1857, 0.2929, 0.0534], ["O", "2i", 0.2019, 0.3126, 0.45], ["O", "2i", 0.2973, 0.8096, 0.0505], ["O", "2i", 0.3164, 0.7924, 0.4453], ["O", "2i", 0.3986, 0.5328, 0.7432]], "relaxed_in": "r²SCAN+U (U = 2.4 eV on Ni and 1.7 eV on Mn)", "starting_structure": "a guess, made by putting other elements into another crystal's structure, and relaxing or resizing it with learned potentials"}, "values": {"mean_charges_e": {"Y": 2.25, "Ni": 1.39, "Mn": 1.98, "O": -1.26}, "charges_of_unlike_sites_e": {"Ni1": 1.49, "Ni2": 1.34, "Ni3": 1.34, "O1": -1.23, "O2": -1.24, "O3": -1.3, "O4": -1.24, "O5": -1.3, "O6": -1.28}, "mean_basin_volumes_Å3": {"Y": 11.8, "Ni": 7.7, "Mn": 6.5, "O": 11.5}}, "ground_state": {"method": "r²SCAN+U", "program": "our DFT code", "energy_above_hull_meV_per_atom": 0, "magnetic_order": "ferromagnetic"}, "notes_on_the_results": {"notes": ["The remaining notes are on the crystal's structure and ground state.", "The gap depends on the magnetic order: on the k-points of the final runs in r²SCAN+U, an order with opposed spins at +11.2 meV per Ni or Mn atom has a gap about 0.3 eV wider than the given order's."]}, "run_times": {"this_property": ["Our DFT code, r²SCAN+U single point with Bader charges (20 atoms, 192 k-points, spin-polarised): 96 s on 16 vCPUs (AMD EPYC)."]}}